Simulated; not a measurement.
{"formula": "NaNpGeO5", "space_group": "C2/c", "property": "effective masses", "method": {"name": "r²SCAN without spin–orbit coupling or phonons, as the bare bands' conductivity masses, averaged over each edge's carriers at 300 K", "program": "The DFT code and BoltzTraP2 26.3.1"}, "notes": ["A carrier's mass is the harmonic mean over directions.", "The distance to the next band is the least at one k-point, among the states within 0.1 eV of the edge.", "The moments are held in their order, which a real crystal may have lost at 300 K. Another order, even of nearly the same energy, can halve or double a heavy mass.", "Values are capped at 50 mₑ. A heavier mass is only rough, and the interpolation's noise can make it far too light.", "In reality an actinide's 5f bands are much changed by spin–orbit coupling and by correlation, which are left out, so the figures for any edge that is made of them are only a rough guide.", "Coordinates of k are in the reciprocal axes of the conventional cell.", "The remaining notes are on the crystal's structure and ground state.", "A partly filled 5f shell has several states in r²SCAN, and a calculation can end in one that is up to 0.1 eV per atom above the lowest, with another gap and another ranking of the magnetic orders.", "The ground state's moments on neptunium are the spins alone, without the orbital moments that spin–orbit coupling brings. The real moments on neptunium, and their order, may be quite different, or they may vanish.", "r²SCAN puts the filled 5f levels of neptunium too high and the empty ones too low, so the real gap may be much wider than r²SCAN's, as it was by 1.5 to 2 eV in our tests of three dioxides.", "With spin–orbit coupling a gap in r²SCAN is usually too narrow, so it needn't be nearer the real one than the gap without.", "r²SCAN can choose the wrong magnetic order, or give one to a crystal that really has none."], "caution": "Some of these results are doubtful; see the notes after them.", "structure": {"cell": {"a": 6.988, "b": 9.324, "c": 7.798, "beta": 113.67}, "sites": [["Na", "4e", 0, 0.3325, 0.25], ["Np", "4a", 0, 0, 0], ["Ge", "4e", 0, 0.6817, 0.25], ["O", "4e", 0, 0.0781, 0.25], ["O", "8f", 0.1107, 0.2109, 0.6293], ["O", "8f", 0.1818, 0.4364, 0.9092]], "relaxed_in": "r²SCAN", "starting_structure": "a calculated one from the Alexandria database"}, "values": {"electron_mass_mₑ": 12, "electron_masses_by_direction_mₑ": {"at 2° from c": 5.0, "at 2° from the normal to the bc plane": 29, "along b": 49}, "electron_density_of_states_mass_mₑ": 15, "effective_density_of_conduction_states_at_300_K_per_cm3": 1.4e+21, "conduction_bottom_at": "Γ", "distance_to_the_next_conduction_band_of_its_spin_eV": 0.05, "hole_mass_mₑ": 15, "hole_masses_by_direction_mₑ": {"along b": 8.1, "along a": 15, "normal to the ab plane": "over 50"}, "hole_density_of_states_mass_mₑ": 18, "effective_density_of_valence_states_at_300_K_per_cm3": 1.9e+21, "valence_top_at": "near k = (0.27, 0.33, −0.16)", "distance_to_the_next_valence_band_of_its_spin_eV": 0.34}, "ground_state": {"method": "r²SCAN", "program": "dft", "energy_above_hull_meV_per_atom": 45, "magnetic_order": "antiferromagnetic"}, "notes_on_the_results": {"notes": ["The valence band comes within 0.02 eV of its top at Γ too.", "Holes, whose edge lies at a point near k = (0.27, 0.33, −0.16): 8.08 mₑ along b, 14.6 along a and 210 normal to the ab plane, with a harmonic mean of 15.2. Their band comes within 0.02 eV of that edge at Γ, where the gap counts as direct. Their density-of-states mass, with all bands and valleys, is 17.9 mₑ. At the edge's own wavevector, the next band of its spin lies 0.48 eV lower. Among the states within 0.1 eV of the edge, that vertical distance falls to about 0.34 eV.", "The gap of these bands, 1.19 eV, is well under HSE06's, 3.33, so their edges may be other states than the real ones, or have other shapes."], "on_the_method": {"known_error": "We have no test on magnets or on bands as narrow as its electrons' and holes', whose masses depend strongly on the functional, and whose real carriers often hop as small polarons."}}, "run_times": {"this_property": ["r²SCAN single point with band energies, 5 runs (16 atoms, 160 k-points, spin-polarised): from 1.9 min (bands at 1 k-point) to 3.2 min (bands at 320 k-points) on 16 vCPUs (Intel Xeon), summing to 12 min.", "BoltzTraP2, band interpolation and Boltzmann transport (16 atoms, 12 bands, 387 irreducible k-points): 9 s on 4 vCPUs (Intel Xeon).", "Together these used 3.3 vCPU-hours."]}}